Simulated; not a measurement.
{"formula": "BaV(PO4)2", "space_group": "P-1", "property": "Bader charges", "method": {"name": "r²SCAN+U (U = 1 eV on V), with Bader's analysis of the density", "program": "our DFT code", "known_error": "In our tests on over 100 crystals, our DFT code's and VASP's mean charges of an element differed by 0.01 e in the median, and by about 0.3 e at most, in perchlorates, where our DFT code's match a calculation with all the electrons."}, "notes": ["Sites are numbered by element in the order of the structure's list, and are given only where an element's atoms differ by 0.05 e or more.", "A Bader charge is not an oxidation state: in a salt it's usually smaller, and in an alloy it also counts how the atoms share the space.", "Our own script averages the atoms' charges, and gives any maximum of the density on a bond between two like atoms of a non-metal or metalloid to those atoms.", "The remaining notes are on the crystal's structure and ground state.", "r²SCAN+U can choose the wrong magnetic order, or give one to a crystal that really has none.", "A U can give moments to a compound with one d electron that really has none, as it does the metal SrVO₃, and VO₂, whose ions really pair.", "With a U, an order of the d orbitals can distort a crystal far more than it really does."], "caution": "The crystal's structure or ground state is in some doubt; see the notes after the results.", "values": {"mean_charges_e": {"Ba": 1.71, "V": 2.34, "P": 3.88, "O": -1.48}, "charges_of_unlike_sites_e": {"O1": -1.47, "O2": -1.41, "O3": -1.56, "O4": -1.48}, "mean_basin_volumes_Å3": {"Ba": 24.4, "V": 6.7, "P": 2.8, "O": 15.2}}, "structure": {"cell": {"a": 4.873, "b": 4.88, "c": 7.641, "alpha": 88.59, "beta": 88.84, "gamma": 60.8}, "sites": [["Ba", "1a", 0, 0, 0], ["V", "1b", 0, 0, 0.5], ["P", "2i", 0.338, 0.3425, 0.2828], ["O", "2i", 0.076, 0.6697, 0.3374], ["O", "2i", 0.2672, 0.0876, 0.3641], ["O", "2i", 0.3368, 0.3238, 0.0853], ["O", "2i", 0.3401, 0.7173, 0.6549]], "relaxed_in": "r²SCAN+U (U = 1 eV on V)", "starting_structure": "a calculated one from the Alexandria database"}, "ground_state": {"method": "r²SCAN+U", "program": "our DFT code", "energy_above_hull_meV_per_atom": 15, "magnetic_order": "ferromagnetic", "kind_of_order_is_decided_in_this_method": false}, "notes_on_the_results": {"notes": ["The remaining notes are on the crystal's structure and ground state.", "The crystal's relaxation began in space group P-3 with 12 atoms in the primitive cell, and didn't keep that symmetry.", "The crystal lies 15 meV per atom above another structure of this formula, one from OQMD in space group C2/m.", "The magnetic order is undecided, since the lowest states are too close to rank with confidence."]}, "run_times": {"this_property": ["Our DFT code, r²SCAN+U single point with Bader charges (12 atoms, 256 k-points, spin-polarised): 30 s on 16 vCPUs (AMD EPYC)."]}}